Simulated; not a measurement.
{"formula": "B4C", "space_group": "Cm", "property": "Seebeck coefficient against doping and temperature", "of": {"carriers": "electrons"}, "method": {"name": "Boltzmann equation at a constant relaxation time, on HSE06's bands with spin–orbit coupling, as our own script fitted them to its levels and r²SCAN's", "program": "The DFT code and BoltzTraP2 26.3.1", "known_error": "In our only tests with gaps over 1 eV in r²SCAN, on three oxides and TiCoSb, whose gaps reach 2.2 eV, it fell short of all 14 measured coefficients, typically by a third."}, "notes": ["BoltzTraP2 interpolated the bands from 646 k-points that symmetry leaves distinct, and misses further points near the edges by about 1 meV.", "Each mass is that of one parabolic band with as many electrons and the same conductivity or Seebeck coefficient.", "The values without an axis are for grains of all orientations side by side. In so low a symmetry the axes are the conductivity's principal ones, which are found anew at each doping and temperature.", "While one sign of carrier conducts, the coefficient depends on how the relaxation time changes with energy, and not on its length. The second set of values has scattering in proportion to the density of states, which in doped crystals missed measurements by more, nearly always falling short, and sometimes had the wrong sign.", "Doping only moves the Fermi level in the static crystal's bands, which is crude at 10²¹ per cm³. Phonon drag and polarons are left out, and whether the crystal can be so doped or so heated isn't calculated.", "The remaining notes are on the crystal's structure and ground state.", "The gap in r²SCAN is typically 20 to 30% too narrow, by our tests."], "caution": "Some of these results are doubtful; see the notes after them.", "values": {"net_doping_per_cm3": [1e+18, 1e+19, 1e+20, 1e+21], "seebeck_coefficient_microvolt_per_K": {"300 K": [-578, -381, -199, -69], "600 K": [-685, -487, -293, -126], "900 K": [-743, -545, -349, -167]}, "seebeck_coefficient_with_scattering_by_density_of_states_microvolt_per_K": {"300 K": [-494, -300, -134, -34], "600 K": [-607, -410, -221, -71], "900 K": [-669, -471, -277, -107]}, "seebeck_coefficient_by_axis_microvolt_per_K": {"best conducting": {"300 K": [-563, -367, -189, -67], "600 K": [-675, -477, -284, -119], "900 K": [-733, -535, -339, -158]}, "second": {"300 K": [-591, -393, -204, -67], "600 K": [-686, -488, -293, -121], "900 K": [-738, -540, -343, -158]}, "third": {"300 K": [-600, -402, -216, -76], "600 K": [-708, -510, -315, -149], "900 K": [-774, -576, -379, -197]}}, "conductivity_over_relaxation_time_1e18_per_ohm_m_s": {"300 K": [0.043, 0.43, 4.3, 40], "600 K": [0.041, 0.41, 4.1, 38], "900 K": [0.038, 0.38, 3.8, 35]}, "conductivity_over_relaxation_time_by_axis_1e18_per_ohm_m_s": {"best conducting": {"300 K": [0.067, 0.66, 6.3, 55], "600 K": [0.058, 0.58, 5.7, 51], "900 K": [0.051, 0.51, 5.1, 46]}, "second": {"300 K": [0.042, 0.43, 4.4, 43], "600 K": [0.043, 0.43, 4.3, 40], "900 K": [0.039, 0.39, 3.9, 36]}, "third": {"300 K": [0.02, 0.2, 2.1, 23], "600 K": [0.023, 0.23, 2.3, 24], "900 K": [0.024, 0.24, 2.4, 24]}}, "fermi_level_above_the_conduction_band_bottom_eV": {"300 K": [-0.1, -0.04, 0.03, 0.17], "600 K": [-0.27, -0.15, -0.02, 0.15], "900 K": [-0.46, -0.28, -0.1, 0.12]}, "conductivity_mass_in_electron_masses": {"300 K": [0.65, 0.66, 0.66, 0.7], "600 K": [0.69, 0.69, 0.69, 0.74], "900 K": [0.74, 0.74, 0.74, 0.8]}, "seebeck_mass_in_electron_masses": {"300 K": [1.9, 1.9, 2.0, 2.4], "600 K": [2.2, 2.2, 2.2, 2.4], "900 K": [2.3, 2.3, 2.3, 2.4]}, "highest_power_factor_over_relaxation_time_1e10_W_per_m_K2_s": {"300 K": 21, "600 K": 60, "900 K": 99}, "doping_at_that_power_factor_per_cm3": {"300 K": 4e+20, "600 K": 9e+20, "900 K": 1e+21}, "seebeck_coefficient_at_that_power_factor_microvolt_per_K": {"300 K": -106, "600 K": -133, "900 K": -167}, "gap_of_these_bands_eV": 3.8}, "structure": {"cell": {"a": 8.753, "b": 5.594, "c": 5.045, "beta": 118.8}, "sites": [["B", "2a", 0, 0, 0], ["B", "2a", 0.1852, 0, 0.6568], ["B", "2a", 0.3834, 0, 0.6312], ["B", "2a", 0.6939, 0, 0.8083], ["B", "4b", 0.0249, 0.1625, 0.324], ["B", "4b", 0.1327, 0.2568, 0.1185], ["B", "4b", 0.2509, 0.2543, 0.5141], ["B", "4b", 0.3566, 0.161, 0.304], ["C", "2a", 0.1965, 0, 0.9944], ["C", "2a", 0.5729, 0, 0.9232], ["C", "2a", 0.8177, 0, 0.701]], "relaxed_in": "r²SCAN", "starting_structure": "a calculated one from the Alexandria database"}, "ground_state": {"method": "r²SCAN", "program": "dft", "energy_above_hull_meV_per_atom": 0, "magnetic_order": "none"}, "notes_on_the_results": {"notes": ["The bands are r²SCAN's, corrected by a fit to HSE06's own levels at 68 k-points. Near the edges the fit misses a point that is left out of it by about 6 meV, on average.", "The bands have a gap of 3.80 eV, against a gap of 3.22 eV in r²SCAN with spin–orbit coupling.", "Within 0.3 eV of their bottom, the conduction bands have minima at the zone-boundary point k = (0, 0, 0.5) (one valley), at the zone-boundary point k = (0.5, 0.5, 0) (2 valleys, 0.02 eV higher), at the zone-boundary point k = (1, 0, −0.5) (one valley, 0.06 eV higher) and at a point near k = (0.65, 0.51, −0.44) (4 valleys, 0.27 eV higher). Here k is in the reciprocal axes of the conventional cell. Valleys with a barrier of under 15 meV between them count as one.", "The highest power factor is sought among the dopings of 10¹⁷ to 10²¹ per cm³ that give the coefficient the carriers' own sign, and leave the Fermi level within 0.5 eV of the gap. At 900 K it is still rising at one of those limits."]}, "run_times": {"this_property": ["r²SCAN+SOC single point with band energies, 8 runs (15 atoms, 80 k-points): from 9 s (bands at 33 k-points) to 40 s (bands at 153 k-points) on 16 vCPUs (AMD EPYC), summing to 2.8 min.", "Gaussian-process model of a hybrid's correction to the bands, 3 runs: 3 to 4 s each on 4 vCPUs (AMD EPYC), summing to 10 s.", "HSE06+SOC single point with band energies, 2 runs (15 atoms, 60 k-points, light settings): 3.5 min (bands at 20 k-points) and 7.8 min (bands at 28 k-points) on 16 vCPUs (AMD EPYC).", "BoltzTraP2, band interpolation and Boltzmann transport (15 atoms, 12 bands, 646 irreducible k-points): 17 s on 4 vCPUs (AMD EPYC).", "BoltzTraP2, band interpolation and search for valleys (15 atoms, 12 bands, 646 irreducible k-points): 10 s on 4 vCPUs (AMD EPYC).", "Together these used 3.8 vCPU-hours."]}}